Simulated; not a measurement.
{"formula": "RbF", "space_group": "Fm-3m", "property": "the elastic constants, and the bulk, shear and Young's moduli, in a hybrid", "method": {"name": "small strains in a hybrid, starting from the crystal as relaxed in HSEsol", "program": "dft", "run_in": "HSEsol", "as_run": ["The DFT code strained the relaxed crystal in HSEsol. Its stresses are corrected for a coarse k-mesh by runs of r²SCAN."], "in_general": "The crystal is strained slightly along each independent direction, in the hybrid that relaxed it and its own magnetic order. Each cell's atoms are relaxed on a coarse k-mesh, and r²SCAN's change of stress on a fine one corrects for that, except in a magnetic or correlated insulator, or where a strain nearly closes r²SCAN's gap. The moduli are Hill's means at 0 K. The DFT code relaxes the crystal and each strained cell's atoms, and gives the stresses. Our own scripts combine them and fit the constants."}, "notes": ["The DFT code strained the relaxed crystal in HSEsol. Its stresses are corrected for a coarse k-mesh by runs of r²SCAN."], "structure": {"cell": {"a": 5.588}, "sites": [["Rb", "4a", 0, 0, 0], ["F", "4b", 0.5, 0.5, 0.5]], "relaxed_in": "HSEsol", "starting_structure": "a measured one from the Crystallography Open Database"}, "values": {"bulk_modulus_in_GPa": 31, "shear_modulus_in_GPa": 15, "Young's_modulus_in_GPa": 39}, "notes_on_the_results": {"notes": ["Elastic constants in GPa (atoms relaxed under strains of about 1%): C₁₁ = 63.0, C₁₂ = 14.2, C₄₄ = 10.7.", "A polycrystal, by Hill's mean: bulk modulus 30.5 GPa, shear modulus 15.0 GPa, Young's modulus 38.6 GPa, Poisson's ratio 0.29.", "Held at the hybrid's lattice and not its own, and with its atoms relaxed, r²SCAN gives a bulk modulus of 34.5 GPa and a shear modulus of 14.7 GPa."]}, "run_times": {"this_calculation": ["r²SCAN relaxation in a fixed cell for the elastic constants, 3 runs (2 atoms, 432 k-points, 1 step): 3 to 4 s each on 4 vCPUs (AMD EPYC), summing to 11 s.", "HSEsol relaxation in a fixed cell for the elastic constants, 2 runs (2 atoms, 4×4×4 k-mesh, 1 step): 4 to 5 s each on 16 vCPUs (AMD EPYC).", "r²SCAN single point for the elastic constants, 4 runs (2 atoms): from 1 s (4×4×4 k-mesh) to 2 s (432 k-points) on 4 vCPUs (AMD EPYC), summing to 6 s.", "Together these used 3.5 vCPU-minutes."]}}